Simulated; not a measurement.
{"formula": "LiCrAmF6", "space_group": "P2_1/c", "property": "effective masses", "method": {"name": "r²SCAN+U without spin–orbit coupling or phonons, as the bare bands' conductivity masses, averaged over each edge's carriers at 300 K", "program": "The DFT code and BoltzTraP2 26.3.1"}, "notes": ["A carrier's mass is the harmonic mean over directions.", "The distance to the next band is the least at one k-point, among the states within 0.1 eV of the edge.", "A density-of-states mass is that of one band with both spins which would hold as many carriers.", "The moments are held in their order, which a real crystal may have lost at 300 K. Another order, even of nearly the same energy, can halve or double a heavy mass.", "Values are capped at 50 mₑ. A heavier mass is only rough, and the interpolation's noise can make it far too light.", "These masses can depend strongly on the U, and with the same U two codes differed by a quarter in one of our tests. Real carriers in such a crystal may hop as small polarons, which are left out.", "In reality an actinide's 5f bands are much changed by spin–orbit coupling and by correlation, which are left out, so the figures for any edge that is made of them are only a rough guide.", "Coordinates of k are in the reciprocal axes of the conventional cell.", "The remaining notes are on the crystal's structure and ground state.", "Nearly all the compounds of Am from which the hull is built are copies of like elements' compounds, so a missing competing phase is likelier than usual.", "A partly filled 5f shell has several states in r²SCAN, and a calculation can end in one that is up to 0.1 eV per atom above the lowest, with another gap and another ranking of the magnetic orders. An order of the 5f electrons can distort a crystal far more here than it really does: in our tests it strained a cubic one by 3.5%. In our tests against measurement, r²SCAN bound trivalent americium too weakly, by about 0.8 eV for each Am atom, and tetravalent by 0.4. So it can make americium divalent where it really isn't.", "The ground state's moments on americium are the spins alone, without the orbital moments that spin–orbit coupling brings. In trivalent americium, the usual kind, the orbital moment cancels the spin, so americium may really have no moment.", "r²SCAN puts the filled 5f levels of americium too high and the empty ones too low, so the real gap may be much wider than r²SCAN's, as it was by 1.5 to 2 eV in our tests of three dioxides.", "With spin–orbit coupling a gap in r²SCAN+U is usually too narrow, so it needn't be nearer the real one than the gap without.", "r²SCAN+U can choose the wrong magnetic order, or give one to a crystal that really has none."], "caution": "Some of these results are doubtful; see the notes after them.", "structure": {"cell": {"a": 5.35, "b": 8.667, "c": 10.17, "beta": 93.09}, "sites": [["Li", "4e", 0.2037, 0.0803, 0.2603], ["Cr", "4e", 0.2931, 0.0827, 0.7406], ["Am", "4e", 0.2529, 0.7003, 0.5017], ["F", "4e", 0.0281, 0.0454, 0.8649], ["F", "4e", 0.0939, 0.2366, 0.6375], ["F", "4e", 0.1314, 0.5892, 0.1463], ["F", "4e", 0.3949, 0.2406, 0.3493], ["F", "4e", 0.4059, 0.5958, 0.86], ["F", "4e", 0.4735, 0.0402, 0.1318]], "relaxed_in": "r²SCAN+U (U = 1 eV on Cr)", "starting_structure": "a guess, made by putting other elements into another crystal's structure, with its cell estimated from like compounds, by learned potentials and a fit to DFT's volumes"}, "values": {"electron_mass_mₑ": 10, "electron_masses_by_direction_mₑ": {"at 12° from a": 5.2, "along b": 17, "at 12° from the normal to the ab plane": 27}, "electron_density_of_states_mass_mₑ": 5.5, "effective_density_of_conduction_states_at_300_K_per_cm3": 3.3e+20, "conduction_bottom_at": "zone-boundary point k = (0.5, 0, 0)", "distance_to_the_next_conduction_band_of_its_spin_eV": 0.0, "distance_to_the_conduction_bottom_of_the_other_spin_eV": 2.18, "hole_mass_mₑ": 50, "hole_masses_by_direction_mₑ": {"along a": 33, "along b": 49, "normal to the ab plane": "over 50"}, "hole_density_of_states_mass_mₑ": 19, "effective_density_of_valence_states_at_300_K_per_cm3": 2.1e+21, "valence_top_at": "zone-boundary point k = (0.5, 0, 0)", "distance_to_the_next_valence_band_of_its_spin_eV": 0.0, "distance_to_the_valence_top_of_the_other_spin_eV": "over 3"}, "ground_state": {"method": "r²SCAN+U", "program": "dft", "energy_above_hull_meV_per_atom": 53, "magnetic_order": "ferromagnetic"}, "notes_on_the_results": {"notes": ["Spin–orbit coupling, which is left out, takes much of r²SCAN+U's gap, so the real masses may be far from these, and even several times lighter.", "Holes, whose edge lies at the zone-boundary point k = (0.5, 0, 0): 33.0 mₑ along a, 48.7 along b and 110 normal to the ab plane, with a harmonic mean of 50.0. Their density-of-states mass, that of one band with both spins which would hold as many carriers as all their valleys do, is 19.3 mₑ. At the edge's own wavevector, the next band of its spin lies 0.02 eV lower. Among the states within 0.1 eV of the edge, that vertical distance falls to zero. The other spin's edge lies about 5.84 eV lower.", "The gap of these bands, 0.18 eV, is well under HSE06's, 0.46, so their edges may be other states than the real ones, or have other shapes.", "The real crystal may be a metal, without these band edges.", "The remaining notes are on the crystal's structure and ground state.", "The crystal's relaxation began in space group P-31c with 18 atoms in the primitive cell, and didn't keep that symmetry.", "The lowest calculated mixture of competing phases rests on the fitted energy of Cr, with which that metal's compounds are usually off by 0.1 eV for each of its atoms, and seldom by over 0.3. Alloys and other metal-rich compounds of Cr are left out in r²SCAN+U, and one of them might lower the mixture."], "on_the_method": {"known_error": "We have no test on magnets or on bands as narrow as its electrons' and holes', whose masses depend strongly on the functional and the U, and whose real carriers often hop as small polarons."}}, "run_times": {"this_property": ["r²SCAN+U single point with band energies, 6 runs (36 atoms, 90 k-points, spin-polarised): from 3.6 min (bands at 1 k-point) to 9.6 min (bands at 320 k-points) on 16 vCPUs (Intel Xeon), summing to 36 min.", "BoltzTraP2, band interpolation and Boltzmann transport (36 atoms, 24 bands, 165 irreducible k-points): 5 s on 4 vCPUs (AMD EPYC).", "Together these used 9.6 vCPU-hours."]}}